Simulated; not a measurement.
{"formula": "Ti4MnRu3", "space_group": "P4/mmm", "property": "magnetic ground state among collinear orders", "method": {"name": "r²SCAN", "program": "dft", "known_error": "On metals of V to Ni other than oxides and halides in our tests, it told rightly whether a magnet has a net moment or is an antiferromagnet in 82 of 96, made strong magnets' net moments 14% too large on average, and gave moments to 13 of 22 that have no magnetic order. Its competing phases and elements may have used one too. Put on one zero, their energies agreed within 0.13 meV per atom in nine of ten, but about one magnetic run in fifty ended in another state."}, "notes": ["The moments are spins alone, and a site's is that within a sphere whose radius is about 0.4 of its atom's shortest bond.", "A label such as Ti1 counts that element's sites, in the structure's order.", "Moments that are too large can reverse the polarisation's sign, as they do in iron.", "In our tests r²SCAN made most magnetic metals' net moments too large, a few by over half. A weak moment can be several times too large, and even a large one may not be real."], "caution": "Some of these results are doubtful; see the notes after them.", "structure": {"cell": {"a": 3.058, "c": 12.287}, "sites": [["Ti", "2g", 0, 0, 0.1259], ["Ti", "2g", 0, 0, 0.3748], ["Mn", "1c", 0.5, 0.5, 0], ["Ru", "1d", 0.5, 0.5, 0.5], ["Ru", "2h", 0.5, 0.5, 0.2503]], "relaxed_in": "r²SCAN", "starting_structure": "a calculated one from the Alexandria database"}, "values": {"magnetic_order": "ferrimagnetic", "kind_of_order_is_decided_in_this_method": false, "net_moment_μB_per_formula_unit": 1.07, "magnetisation_T": 0.11, "site_moments_μB": {"Ti1": -0.58, "Ti2": -0.04, "Mn": 2.58, "Ru2": 0.09}, "spin_polarisation_at_fermi_level_percent": -24, "list_of_orders": [{"order": "spins opposed in none of the Mn–Mn pairs at 3.05 Å and all at 12.21 Å (1.6 μB on Mn)", "energy_meV_per_magnetic_atom": -0.3}, {"order": "parallel spins (1.5 μB on Mn)", "energy_meV_per_magnetic_atom": 0}, {"order": "spins opposed in none of the Mn–Mn pairs at 3.05 Å and half at 12.21 Å (1.6 μB on Mn)", "energy_meV_per_magnetic_atom": 0.4}, {"order": "spins opposed in 1/4 of the Mn–Mn pairs at 3.05 Å and none at 12.21 Å (0.7 μB on Mn)", "energy_meV_per_magnetic_atom": 45}]}, "ground_state": {"method": "r²SCAN", "program": "dft", "energy_above_hull_meV_per_atom": 5}, "notes_on_the_results": {"notes": ["By their coarse meshes of k-points, the list's energies can be several meV off.", "The polarisation is averaged over about 0.1 eV, and is negative since it favours the minority spin.", "The magnetic order is undecided, since the lowest states are too close to rank with confidence. One of them has a net moment of 0.6 μB per formula unit, and the values are for another.", "This is the lowest state found from 15 collinear starts. The list's distances and energies, per Mn, are from rougher runs with fewer k-points, on the structure relaxed from parallel spins. With the two compared states relaxed and with the full k-points, the best other state whose large spins aren't parallel lies 5.3 meV per Mn higher. The list leaves out further states, from +60 up."]}}